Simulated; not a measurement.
{"formula": "MnAu4Zn2", "space_group": "I4/mmm", "property": "magnetocrystalline anisotropy and orbital moments", "method": {"name": "r²SCAN with spin–orbit coupling, in the projected form, by second variation, summed by tetrahedra", "program": "dft", "known_error": "On 20 ferromagnetic metals in our tests, given their measured structures and orders, it had the measured easy direction for 16 and the anisotropy constant within a factor of two for 10, but another order can reverse its sign. r²SCAN has no unique form for spins that can tilt. On 60 random magnets with small cells, in the DFT code but with smearing, older PAW data and coarser k-meshes, the spin–orbit part in its multicollinear form, which we trust less, differed from the projected form's by a median of 21%, and had the other sign for 6. In the projected form, second variation came within 10% of self-consistent runs for 56 of the 58 of those that had both."}, "notes": ["In the calculated order, spins are opposed in all of the Mn–Mn pairs at 5.46 Å and in none at 5.81 Å. The real crystal's pattern can be another.", "With so heavy an element, second variation can be a third off a self-consistent result.", "The anisotropy is for 0 K, and includes the dipolar energy. We haven't tested the orbital moments against measurements.", "The remaining notes are on the crystal's structure and ground state.", "r²SCAN can give a metal moments that are too large, or that the real one lacks, and can choose the wrong order."], "values": {"anisotropy_constant_MJ_per_m3": -1.04, "anisotropy_energy_meV_per_magnetic_atom": -0.79, "easy_plane_at_right_angles_to": "c", "direction_is_clear_of_the_k_point_error": true, "orbital_moments_μB": {"spins along c": {"Mn": 0.001}, "spins along a": {"Mn": -0.018}}}, "structure": {"cell": {"a": 5.808, "c": 7.208}, "sites": [["Mn", "2a", 0, 0, 0], ["Au", "8f", 0.25, 0.25, 0.25], ["Zn", "4c", 0, 0.5, 0]], "relaxed_in": "r²SCAN", "starting_structure": "a calculated one from the Alexandria database"}, "ground_state": {"method": "r²SCAN", "program": "dft", "energy_above_hull_meV_per_atom": 77, "magnetic_order": "antiferromagnetic"}, "notes_on_the_results": {"notes": ["Spin–orbit coupling is added to the collinear state by second variation. In r²SCAN the spin moments within atomic spheres are Mn ±4.12 μB.", "The spins lie in the plane at right angles to c. Along c they cost 0.79 meV per magnetic atom more, so K = −1.04 MJ/m³, to within about 0.08 from the k-points and how they are summed.", "In meV per magnetic atom, the energy along a less that along c is made of −0.65 from spin–orbit coupling in second variation with smearing, −0.12 from removing the smearing and −0.02 from the dipolar fields between the atoms (without a sample's shape). Half the change in each element's spin–orbit energy is Mn +0.11, Au −0.33, Zn −0.03. That splits what two elements cause together equally between them, and would add up to the first part if second order were exact. Here the shares add up to −0.25, which is far from it, so they are at best a rough guide to which element causes the anisotropy.", "Orbital moments are means over a site's atoms, projected on orthogonalised (Löwdin) atomic orbitals, in second variation, and positive where parallel to the atom's spin.", "The dipolar part is summed over the spin density of the run without spin–orbit coupling. It leaves out each atom's field on itself, taking an atom to be all the points that lie nearest to it.", "In its projected form, r²SCAN sees the spin density only along the direction that is being tested, so a tilt of the spins away from that direction has no exchange field.", "By the DFT code's own check, second variation's spin–orbit part may be off even in sign, through terms of higher order in the coupling or too coarse a k-mesh.", "The finest k-mesh has 6,615 points. The directions' energies are summed on it by tetrahedra, which have no smearing but converge more slowly with the k-mesh. The density, the spin and orbital moments and the elements' shares have a Gaussian smearing of 0.1 eV. The PAW data and the cutoff, of 528 eV, are the defaults of the DFT code."]}, "run_times": {"this_property": ["r²SCAN single point (14 atoms, 245 k-points, spin-polarised): 38 s on 8 vCPUs (Intel Xeon).", "NumPy and SciPy, dipolar sum over the spin density: 11 s on 8 vCPUs (Intel Xeon).", "r²SCAN single point with force-theorem magnetic anisotropy, continued from the converged state, 2 runs (14 atoms, 245 k-points, spin-polarised): 7.6 min (1,960-point k-mesh for the non-self-consistent bands) and 17 min (6,615-point k-mesh for the non-self-consistent bands) on 8 vCPUs (Intel Xeon).", "Together these used 3.4 vCPU-hours."]}}